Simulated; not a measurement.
{"property": "adsorption energy", "adsorbate": "tBuOH", "adsorbate_name": "tert-butanol", "adsorbate_formula": "C4H10O", "surface": "α-quartz SiO₂(0001) with 9.7 geminal silanols per nm²", "series": ["Adsorption of water and the alcohols, ROH, on α-quartz SiO₂(0001) with 9.7 geminal silanols per nm², changing the group R", "Adsorption of tBuOH on hydroxylated SiO₂, changing its form and face"], "definition": "The energy of the slab with one adsorbate, less those of the relaxed clean slab and the free adsorbate, so that a negative one means binding. It has no zero-point, thermal or spin–orbit term.", "method": "Plane-wave PAW DFT, with a dipole correction and Gaussian smearing of 0.01 eV, extrapolated to none. r²SCAN+rVV10 relaxed the slabs at a cutoff of 570 eV with the Γ point. rev-vdW-DF2, RPBE-D3, HSE06-D3 and ωB97M-V are self-consistent single points on those structures, at 510 eV (570 for ωB97M-V). D3 is the dftd3 library's, with zero damping for RPBE and Becke–Johnson damping for HSE06. The free adsorbate is in a box, at Γ, relaxed from a conformer that the learned potential OrbMol chose. The DFT code's cutoffs are the middle of a smooth edge, and its single points have its search for lower electronic states. The slab's runs have no spin, and that with the adsorbate was tested for a magnetic state.", "slab": "The slab was cut from the bulk crystal, with five planes of Si. Its lowest layers are held at the bulk's places, and their cut bonds are capped with OH. Its top was annealed with the learned potential PET-MAD-S 1.6, and r²SCAN+rVV10 then chose among several forms. Its cell has 35 Si, 84 O and 28 H, and one adsorbate on one side, which is 0.70 per nm².", "search": "The learned potential PET-MAD with D3 and another learned potential proposed poses from 240 starts and 48 further moves. DFT took a few steps in 10 trials, and went on to relax 5. The search was for the whole molecule, and didn't look for its reactions, whose products may lie much lower. Starts were put in contact, so a barrier may lie between the gas and a structure here.", "known_errors": "Against 14 measured energies of small molecules on hydroxylated silica, r²SCAN+rVV10 failed our check. It missed them by 0.51 eV on average (95% of their mean), mostly binding too strongly, and changes between like cases by 0.30 eV (326%). The other methods' errors in the energies were 83% in rev-vdW-DF2, 78% in RPBE-D3, 101% in HSE06-D3 and 93% in ωB97M-V. All but one of those cases set a powder against the best site of a small patch of glass, which has deep hollows and strained Si. They leave out additions across a Si–O bond, by a rule made after the first results. On quartz, the one crystal, r²SCAN+rVV10's error was 5%. In 76 adsorptions of molecules on silicon and, less often, its oxide and nitride, mostly weak ones, the mean differences from our values corrected to CCSD(T) were 8% (0.05 eV) for r²SCAN+rVV10, 10% for rev-vdW-DF2, 12% for ωB97M-V, 15% for RPBE-D3 and 17% for HSE06-D3. In 70 random cases, two searches that were at least as thorough as this one differed by over 0.05 eV in five (by up to 1.2 eV, or about 50%), and in a sixth only one of them found a minimum with the molecule whole. So a lower structure is missed in a few per cent or more. In 25 cases, 1.3 to 2 times the area moved the energy by 0.02 eV on average (1%), and 0.19 at most. In 27 cases on nine crystalline faces, a slab half as thick again moved it by 0.01 eV on average (1%) and 0.08 at most, but on rutile TiO₂(110) the thickness moved it by up to 0.3 eV (12%).", "adsorption_energy_eV": {"r²SCAN+rVV10": -0.76, "rev-vdW-DF2": -0.72, "RPBE-D3": -0.6, "HSE06-D3": -0.75, "ωB97M-V": -0.68}, "agreement": "The 5 functionals agree on the sign. They span 0.16 eV, or 21% of r²SCAN+rVV10's value.", "log10_of_the_desorption_rate_per_s": {"about": "Only an estimate, which takes the binding energy for the barrier. Its prefactor of 1e16 per second is assumed, and could be off by two or three powers of ten. Each 0.1 eV of error in the energy is about another, and r²SCAN+rVV10 mostly binds too strongly, so the true rate is probably higher, and may lie outside the range. A reaction may come first.", "150 °C": {"r²SCAN+rVV10": 7, "range_over_the_functionals": [7, 9]}, "300 °C": {"r²SCAN+rVV10": 9, "range_over_the_functionals": [9, 11]}}, "in_r²SCAN+rVV10": {"geometry": {"about": "A bond here is a distance within 0.4 Å of the sum of two covalent radii, or 0.3 Å with H.", "binding": "No atom of it is within bonding distance of the surface. It donates 1 hydrogen bond and accepts 1 hydrogen bond.", "hydrogen_bonds_ang": [{"surface O–H···O": 1.52}, {"adsorbate O–H···O": 1.76}], "height_of_its_lowest_O_over_the_outermost_O_ang": 1.89, "its_most_changed_bonds_free_and_adsorbed_ang": {"O–H": [[0.962, 0.979]], "C–O": [[1.438, 1.454]]}, "largest_move_in_the_slab_but_for_H_ang": {"O": 0.39}, "shortest_distance_to_its_periodic_images_ang": 8.65}, "parts_of_the_energy_eV": {"straining_the_slab": 0.33, "straining_the_adsorbate": 0.02, "joining_the_two_in_those_shapes": -1.11}, "rVV10's_term_within_the_whole_eV": -0.22, "bader_charges_e": {"net_on_the_adsorbate's_atoms": 0.05, "at_its_closest_bonds_before_and_after": {"surface H (which had bonds to 1 O)": [0.64, 0.67], "adsorbate O (which had bonds to 1 C and 1 H)": [-1.11, -1.17], "adsorbate H (which had bonds to 1 O)": [0.55, 0.62], "surface O (which had bonds to 1 H and 1 Si)": [-1.5, -1.51]}}, "dipole_of_the_free_adsorbate_debye": 1.57, "shift_of_the_vacuum_level_on_adsorption_eV": -0.41, "other_relaxed_structures": [{"binding": "No atom of it is within bonding distance of the surface. It accepts 2 hydrogen bonds.", "energy_from_the_same_zero_eV": -0.52}], "structure": {"about": "In Å, from the slab's nearest atom, with z along the outward normal.", "cell_ang": [[12.878, 0.0, 0.0], [-6.439, 11.153, 0.0], [0.0, 0.0, 30.0]], "adsorbate": ["C -0.14 0.36 3.01", "C -1.34 0.50 2.10", "C -1.46 1.93 1.57", "C -2.63 0.06 2.78", "O -1.09 -0.40 0.99", "H -0.25 1.01 3.88", "H 0.77 0.63 2.49", "H -0.05 -0.67 3.36", "H -0.54 2.24 1.06", "H -2.30 2.02 0.87", "H -1.64 2.63 2.39", "H -3.47 0.14 2.08", "H -2.55 -0.97 3.11", "H -2.84 0.69 3.64", "H -1.87 -0.40 0.39"], "nearest_atoms_of_the_slab": ["H 0.00 0.00 0.00", "O -2.96 -0.41 -0.99", "H -3.30 -1.33 -1.02", "H 0.85 1.91 -0.89", "O 0.68 0.30 -0.70", "O -4.34 1.88 -0.85", "O 1.16 2.84 -1.04", "H -3.93 3.55 -0.92", "Si -3.45 0.89 -1.81", "O -2.13 1.69 -2.27", "H -1.51 4.76 -0.78", "O -0.56 4.95 -0.77", "O -3.42 -3.04 -0.83", "O -3.51 4.42 -1.07", "H -5.29 1.68 -0.82", "Si 0.36 4.04 -1.77", "Si 1.36 -0.71 -1.76", "O -1.19 -2.99 -2.26"]}}, "orbital_levels_from_the_vacuum_eV": {"about": "A thin slab's edges differ from a thick crystal's, and may be those of either face. An empty level within 1.2 eV of the vacuum is left out.", "r²SCAN+rVV10": {"clean_slab_over_the_whole_zone": {"highest_filled": -8.37, "lowest_empty": -1.91}, "free_adsorbate": {"highest_filled": -6.47}, "with_the_adsorbate_on_the_mesh": {"highest_filled": -7.1, "lowest_empty": -1.5, "shares_of_those_on_the_adsorbate": [0.9, 0.02]}}, "HSE06": {"clean_slab_over_the_whole_zone": {"highest_filled": -9.29, "lowest_empty": -1.64}, "free_adsorbate": {"highest_filled": -7.39}, "with_the_adsorbate_on_the_mesh": {"highest_filled": -7.95, "lowest_empty": -1.23, "shares_of_those_on_the_adsorbate": [0.9, 0.03]}}}, "runs_below": "They are those on the slab with its adsorbate, and any that ran out of memory. The references' had like inputs, and are left out with their warnings. The first steps were stopped after six on purpose, which the DFT code can call a failure.", "run_times": ["relaxations with a learned potential, and not DFT (162 atoms): 12 s on one shared H100.", "search for poses with the learned potential PET-MAD-S 1.6.0 and D3 (162 atoms): 2,188 s on 16 vCPUs (AMD EPYC).", "r²SCAN+rVV10 first steps from several poses in the DFT code, 3 runs (162 atoms): 163 to 512 s each on 8 vCPUs (AMD EPYC).", "r²SCAN+rVV10 relaxation, 5 runs (162 atoms): 26 to 316 s each on 8 vCPUs (AMD EPYC).", "r²SCAN+rVV10 single point, 3 runs (162 atoms): 104 to 364 s each on 8 vCPUs (AMD EPYC, Intel Xeon).", "rev-vdW-DF2 and RPBE single points (162 atoms): 110 s on 8 vCPUs (Intel Xeon).", "HSE06 single point (162 atoms): 324 s on 8 vCPUs (AMD EPYC).", "ωB97M-V single point (162 atoms): 692 s on 8 vCPUs (AMD EPYC)."]}